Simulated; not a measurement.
{"formula": "GaAl3As4", "space_group": "P-43m", "property": "point defect", "of": {"defect": "Si on Al's site"}, "method": {"name": "HSE06 supercell at one k-point, with the atoms held where r²SCAN left them after a search in PBEsol, and corrected for its size", "program": "VASP 6.6.1, with our DFT code for the band gap and the permittivities, and pydefect 0.10.1 for the correction", "known_error": "Twenty donors' levels were 0.13 eV from measured ones on average, but the eight deeper than 0.1 eV were 0.3 off and the worst 1.2."}, "notes": ["Charges from +1 to −1 were calculated, in a supercell of 48 atoms whose images lie 9.8 Å apart. There, at one mean-value k-point, away from Γ, VASP relaxed nine defect structures with PBEsol, and then, with r²SCAN, the best at each charge that the defect held. A relaxation stops, often at its first step in the second functional, once it is predicted to gain under 4 meV more in the first or 8 meV in the second, and that gain is counted. One that runs out of steps may have up to 50 meV left. The size correction (after Kumagai and Oba) uses a static permittivity of 11.0.", "A DX centre isn't ruled out, since the search has missed that deep state of charge −1 in other such donors. Only the nearest neighbours are listed, so longer bonds may be left out.", "A shallow level's depth isn't the hybrid's own, since the model takes its mass and permittivity from the study in r²SCAN.", "The remaining notes are on the crystal's structure and ground state.", "The gap in r²SCAN is typically 20 to 30% too narrow, by our tests."], "caution": "Some of these results are doubtful; see the notes after them.", "structure": {"cell": {"a": 5.677}, "sites": [["Ga", "1a", 0, 0, 0], ["Al", "3c", 0, 0.5, 0.5], ["As", "4e", 0.2504, 0.2504, 0.2504]], "relaxed_in": "r²SCAN", "starting_structure": "an ordered model of a disordered alloy, made by putting other elements into a structure from the Materials Project or the Crystallography Open Database and relaxing it with the learned potential PET-OMat"}, "values": {"host_band_gap_eV": 1.9, "stable_charges": [1, 0], "transition_levels": [{"charges": "+1/0", "above_valence_band_eV": 1.88, "below_conduction_band_eV": 0.02, "kind": "shallow donor"}]}, "ground_state": {"method": "r²SCAN", "program": "our DFT code", "energy_above_hull_meV_per_atom": 3, "magnetic_order": "none"}, "notes_on_the_results": {"notes": ["VASP then ran HSE06 on three of the defect's structures and on the perfect cell, with the atoms held. Those are the states that were stable in r²SCAN or might become so, and the hybrid hasn't tested any other charge. The valence-band top is the perfect cell's highest level, moved by r²SCAN's step from its k-point to the true top, and the gap of 1.9 eV is HSE06's by our DFT code.", "As the Fermi level rises through the gap, the defect's charge goes from +1 to 0. (+1/0) is shallow: no deeper state of its electron was found, and a hydrogen-like model with a calculated band mass of 0.17 free-electron masses binds it by roughly 0.019 eV. No negative state was found to be stable in the gap (though the crossing (+1/−1) lies only 0.27 eV inside the conduction band).", "Counting from the valence-band top, the study from r²SCAN's energies, in the same gap, has (+1/0) shallow, about 0.019 eV from the conduction-band bottom by a hydrogen-like model.", "At a charge of +1, it has 4 As at 2.40 Å, where Al had 4 As at 2.46 Å.", "In HSE06 some of the charge is in a band at a charge of 0, so that state is left out.", "These further numbers aren't settled. A state at a charge of 0 isn't counted, since some of the charge is in a band. If it is counted, then by HSE06's own states, at +1, 0 and −1, (+1/0) lies 0.22 eV inside the conduction band. The energy of so spread an electron depends on the cell. At its one k-point, the perfect crystal's lowest empty level lies 0.64 eV above the conduction-band bottom, and the electron gains up to 0.12 eV by exchange with itself."]}, "run_times": {"this_property": ["Our DFT code, r²SCAN single point (8 atoms, 54 k-points): 6 s on 4 vCPUs (AMD EPYC).", "Our DFT code, HSE06 single point with band energies (8 atoms, 54 k-points, bands at 1 k-point): 14 s on 16 vCPUs (AMD EPYC).", "Our DFT code, r²SCAN single point with band energies (8 atoms, 5×5×5 k-mesh, bands at 4 k-points): 4 s on 4 vCPUs (AMD EPYC).", "Our DFT code, r²SCAN DFPT Γ-point phonons, permittivity and Born charges with their ground state (8 atoms, 5×5×5 k-mesh, 5×5×5 k-mesh for the density and further k-points of its own for the field's response): 24 s on 16 vCPUs (AMD EPYC).", "pydefect, finite-size charge corrections, 10 runs: 2 to 3 s each on 4 vCPUs (AMD EPYC), summing to 22 s.", "Its runs, timed or not, include those on the perfect crystal, and the semilocal search for the defect's structures."]}}